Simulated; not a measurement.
{"material": "amorphous Ge₀.₉Si₀.₁O₂ on Ge", "family": "amorphous insulators on silicon, germanium and other cubic channels", "design": {"channel": "Ge", "host": "Ge", "guest": "Si", "share": 0.1, "nitrogen": 0}, "what": "one periodic stack of amorphous Ge₀.₉Si₀.₁O₂ and Ge(001), with two interfaces", "formula": "Ge130O110Si5", "method": "A stack is periodic, with two abrupt interfaces on Ge(001), and has no native oxide, interlayer, hydrogen or fixed charge. The insulator has just enough extra anions to take the electrons of the faces' cut bonds. The insulator was melted and quenched between the faces by the learned potential PET-MAD, with every mass set to 25 u, under restraints that keep the channel whole, its back bonds free of anions, the anions apart and the film unpolarised. Then r²SCAN relaxed it for up to about eight steps at one k-point, with the channel's inner planes held, and lined up the two sides by the potentials at their atoms. The insulator's edges are medians over 6 cells of the glass alone, which PET-MAD quenched and r²SCAN relaxed. They are from PBE0 with 1/ε∞ of exact exchange, in one snapshot of PET-MAD's zero-point and 300 K vibrations. The channel's edges are HSE06's at r²SCAN's lattice, with the valence edge raised as spin–orbit coupling raises r²SCAN's. The code is our DFT code, but for the channel's lattice and spin–orbit shift and the glass's ε∞, which are VASP's.", "check_against_measurements": {"summary": "This method failed its check, against internal photoemission from one group on 12 channels and photoemission from seven groups on silicon. Between channels, a change in the insulator's conduction edge over the channel's valence edge was 0.68 eV off (root mean square), where 0.5 was allowed and predicting no change gives 0.70. A change of insulator was 0.69 eV off for electrons, against 0.64, and 0.87 for holes, against 0.92. Without silica, both were about twice as far off as predicting no change. Against internal photoemission, the conduction edges of insulators other than silica lay 0.5 eV too low on silicon, on average, and 0.5 eV too high on germanium. Barriers for holes were 0.7 eV too high on average, and Al₂O₃'s and HfO₂'s on silicon 0.9 to 2.3 eV too high. Nine of the alloy channels weren't compared, SiGe among them. The channel's gap, which the barrier for electrons subtracts, is unchecked, as are the density, the permittivity and the bonds.", "properties": {}}, "caveats": ["The potential feels no long-range field, and it sets where the ions near the interface end up, and so the interface's dipole. Melting eight pairs again in r²SCAN moved their mean barriers by up to 0.7 eV, and the standard errors leave that out.", "A stack has a gap if r²SCAN gives it over 0.3 eV at its one k-point. The others are averaged in, and the mean is unsound if they are the majority.", "By our own rule, a cell is partly crystallised if its cations' strongest Bragg peak is over half a perfect crystal's. Glassy ones have 0.15 to 0.4 of it, and some lie between.", "The hybrid's gaps of these glasses can miss those of real films by about 2 eV either way. Silica's is 9.9 eV against a measured 8.9 (Afanas'ev and Stesmans, 2000)."], "this_stack": {"electron_barrier_ev": 2.012, "hole_barrier_ev": 4.632, "r2scan_gap_at_one_k_point_ev": 0.039}, "mean_of_all_stacks": {"electron_barrier_ev": 1.56, "hole_barrier_ev": 5.084, "percent_with_a_gap": 50.0}, "partly_crystallised": false, "strongest_bragg_peak_of_the_cations": 0.196, "mean_atom_of_the_channel_faces": {"bonds_to_insulator_anions": 2.188, "bonds_to_insulator_cations": 0.0, "bonds_along_the_face": 0.0, "share_with_under_four_bonds": 0.0}, "largest_force_left_ev_angstrom": 0.473, "quench_ps": 14.1, "structure_from_learned_potential": {"lattice_angstrom": [[11.361, 0.0, 0.0], [0.0, 11.361, 0.0], [0.0, 0.0, 35.343]], "sites_fractional": [["Ge", 0.0476, 0.0801, 0.4143], ["Ge", 0.2532, 0.2585, 0.3893], ["Ge", 0.0211, 0.5193, 0.4026], ["Ge", 0.2227, 0.7332, 0.3995], ["Ge", 0.48, 0.0721, 0.4108], ["Ge", 0.7256, 0.2175, 0.3969], ["Ge", 0.4518, 0.4679, 0.4], ["Ge", 0.768, 0.7666, 0.4136], ["Ge", 0.1151, 0.3833, 0.358], ["Ge", 0.377, 0.1298, 0.3538], ["Ge", 0.1135, 0.8934, 0.3665], ["Ge", 0.3675, 0.6252, 0.3604], ["Ge", 0.6183, 0.3757, 0.3637], ["Ge", 0.8888, 0.1194, 0.3631], ["Ge", 0.6352, 0.8814, 0.3677], ["Ge", 0.8759, 0.6367, 0.3661], ["Ge", 0.9969, 0.2502, 0.3209], ["Ge", 0.2469, 0.9929, 0.3217], ["Ge", 0.0029, 0.7566, 0.3236], ["Ge", 0.2484, 0.501, 0.3198], ["Ge", 0.5069, 0.2558, 0.3192], ["Ge", 0.7558, 0.9982, 0.3226], ["Ge", 0.5049, 0.7527, 0.3245], ["Ge", 0.7507, 0.5042, 0.3252], ["Ge", 0.125, 0.125, 0.2813], ["Ge", 0.375, 0.375, 0.2813], ["Ge", 0.125, 0.625, 0.2813], ["Ge", 0.375, 0.875, 0.2813], ["Ge", 0.625, 0.125, 0.2813], ["Ge", 0.875, 0.375, 0.2813], ["Ge", 0.625, 0.625, 0.2813], ["Ge", 0.875, 0.875, 0.2813], ["Ge", 0.0, 0.0, 0.2411], ["Ge", 0.25, 0.25, 0.2411], ["Ge", 0.0, 0.5, 0.2411], ["Ge", 0.25, 0.75, 0.2411], ["Ge", 0.5, 0.0, 0.2411], ["Ge", 0.75, 0.25, 0.2411], ["Ge", 0.5, 0.5, 0.2411], ["Ge", 0.75, 0.75, 0.2411], ["Ge", 0.125, 0.375, 0.2009], ["Ge", 0.375, 0.125, 0.2009], ["Ge", 0.125, 0.875, 0.2009], ["Ge", 0.375, 0.625, 0.2009], ["Ge", 0.625, 0.375, 0.2009], ["Ge", 0.875, 0.125, 0.2009], ["Ge", 0.625, 0.875, 0.2009], ["Ge", 0.875, 0.625, 0.2009], ["Ge", 0.0, 0.25, 0.1607], ["Ge", 0.25, 0.0, 0.1607], ["Ge", 0.0, 0.75, 0.1607], ["Ge", 0.25, 0.5, 0.1607], ["Ge", 0.5, 0.25, 0.1607], ["Ge", 0.75, 0.0, 0.1607], ["Ge", 0.5, 0.75, 0.1607], ["Ge", 0.75, 0.5, 0.1607], ["Ge", 0.125, 0.125, 0.1205], ["Ge", 0.375, 0.375, 0.1205], ["Ge", 0.125, 0.625, 0.1205], ["Ge", 0.375, 0.875, 0.1205], ["Ge", 0.625, 0.125, 0.1205], ["Ge", 0.875, 0.375, 0.1205], ["Ge", 0.625, 0.625, 0.1205], ["Ge", 0.875, 0.875, 0.1205], ["Ge", 0.0019, 0.9956, 0.0783], ["Ge", 0.2561, 0.2451, 0.079], ["Ge", 0.007, 0.4956, 0.0813], ["Ge", 0.2461, 0.7514, 0.0799], ["Ge", 0.5059, 0.9968, 0.0779], ["Ge", 0.7445, 0.2471, 0.078], ["Ge", 0.5022, 0.5001, 0.0796], ["Ge", 0.7513, 0.7485, 0.0835], ["Ge", 0.1274, 0.3683, 0.0402], ["Ge", 0.387, 0.1262, 0.0369], ["Ge", 0.1289, 0.8725, 0.036], ["Ge", 0.3648, 0.6173, 0.0425], ["Ge", 0.6172, 0.3746, 0.0365], ["Ge", 0.8602, 0.1051, 0.0386], ["Ge", 0.6401, 0.8661, 0.039], ["Ge", 0.872, 0.62, 0.0467], ["Ge", 0.9801, 0.2482, 0.0085], ["Ge", 0.2852, 0.9807, 0.9978], ["Ge", 0.9761, 0.7514, 0.0047], ["Ge", 0.2646, 0.4812, 0.0002], ["Ge", 0.477, 0.2788, 0.992], ["Ge", 0.7704, 0.9555, 0.9917], ["Ge", 0.4514, 0.7334, 0.9924], ["Ge", 0.7772, 0.4783, 0.0044], ["Ge", 0.7174, 0.7404, 0.5847], ["O", 0.7793, 0.7526, 0.9136], ["Ge", 0.0507, 0.8608, 0.5604], ["Ge", 0.2802, 0.5242, 0.7717], ["O", 0.5751, 0.8318, 0.7983], ["Ge", 0.5153, 0.8144, 0.8438], ["O", 0.3938, 0.4161, 0.5038], ["O", 0.7411, 0.3565, 0.5932], ["O", 0.9879, 0.9112, 0.6031], ["Ge", 0.8086, 0.3539, 0.6883], ["Si", 0.7794, 0.4868, 0.6097], ["Ge", 0.3513, 0.5749, 0.843], ["Ge", 0.5267, 0.2292, 0.8988], ["O", 0.946, 0.5808, 0.8985], ["Ge", 0.8718, 0.9457, 0.7252], ["O", 0.7442, 0.591, 0.8628], ["O", 0.7961, 0.4692, 0.6552], ["O", 0.4743, 0.6645, 0.848], ["O", 0.9149, 0.7515, 0.8542], ["O", 0.3263, 0.6905, 0.6775], ["O", 0.75, 0.8611, 0.7404], ["O", 0.8973, 0.2893, 0.9015], ["O", 0.5305, 0.7767, 0.6384], ["O", 0.0214, 0.6522, 0.9693], ["Ge", 0.4171, 0.0899, 0.4965], ["Ge", 0.7559, 0.4936, 0.8254], ["O", 0.5034, 0.7584, 0.4825], ["O", 0.3422, 0.9564, 0.49], ["Ge", 0.0867, 0.4398, 0.705], ["O", 0.2854, 0.763, 0.4445], ["O", 0.3845, 0.4516, 0.8094], ["O", 0.6174, 0.4959, 0.803], ["O", 0.6926, 0.9475, 0.9475], ["O", 0.5115, 0.8057, 0.7176], ["O", 0.5396, 0.2714, 0.7816], ["O", 0.3617, 0.3765, 0.979], ["O", 0.349, 0.3575, 0.4144], ["O", 0.8204, 0.7104, 0.5488], ["O", 0.395, 0.8773, 0.9838], ["Ge", 0.2751, 0.0418, 0.669], ["O", 0.1717, 0.4409, 0.7501], ["Ge", 0.2804, 0.3317, 0.5244], ["O", 0.8746, 0.3575, 0.9979], ["Si", 0.7122, 0.8368, 0.7845], ["O", 0.2331, 0.5747, 0.9613], ["O", 0.699, 0.3755, 0.7241], ["O", 0.5456, 0.2625, 0.9468], ["Ge", 0.258, 0.8628, 0.8741], ["O", 0.4013, 0.1401, 0.8941], ["Ge", 0.5352, 0.8844, 0.6753], ["Ge", 0.0113, 0.6356, 0.6939], ["Ge", 0.8969, 0.6454, 0.7755], ["O", 0.9793, 0.4462, 0.4443], ["Ge", 0.3348, 0.3164, 0.6825], ["O", 0.0069, 0.9383, 0.8283], ["O", 0.1849, 0.9335, 0.5543], ["O", 0.956, 0.3483, 0.7052], ["O", 0.9086, 0.9235, 0.6781], ["O", 0.883, 0.5066, 0.7973], ["O", 0.9084, 0.3074, 0.5058], ["O", 0.1945, 0.1353, 0.4156], ["O", 0.6071, 0.8658, 0.8799], ["O", 0.3021, 0.1714, 0.6935], ["O", 0.7468, 0.2647, 0.4444], ["O", 0.257, 0.0735, 0.9585], ["Ge", 0.3847, 0.4251, 0.6009], ["Ge", 0.3898, 0.7101, 0.6331], ["Ge", 0.6406, 0.2696, 0.5703], ["O", 0.4621, 0.6563, 0.9485], ["Ge", 0.0321, 0.2761, 0.9255], ["Si", 0.7226, 0.8829, 0.9073], ["O", 0.874, 0.1453, 0.838], ["O", 0.5685, 0.1644, 0.7115], ["O", 0.3316, 0.1854, 0.5243], ["O", 0.3821, 0.89, 0.8459], ["Ge", 0.7005, 0.1103, 0.6925], ["O", 0.9863, 0.5463, 0.5143], ["O", 0.6313, 0.2979, 0.5209], ["O", 0.4856, 0.5243, 0.4452], ["O", 0.1266, 0.6232, 0.4176], ["Ge", 0.3998, 0.8491, 0.4599], ["O", 0.6645, 0.1684, 0.8861], ["Ge", 0.9175, 0.9393, 0.4776], ["O", 0.0177, 0.1822, 0.9643], ["O", 0.0212, 0.7235, 0.7909], ["O", 0.1549, 0.7788, 0.8498], ["O", 0.3991, 0.5742, 0.6093], ["O", 0.7418, 0.3474, 0.8405], ["O", 0.8106, 0.087, 0.7266], ["Ge", 0.9434, 0.6173, 0.5552], ["Ge", 0.572, 0.6292, 0.4674], ["O", 0.237, 0.0538, 0.6213], ["O", 0.6378, 0.1228, 0.584], ["O", 0.9066, 0.5161, 0.5907], ["O", 0.4721, 0.9182, 0.4215], ["O", 0.2791, 0.853, 0.7451], ["O", 0.2848, 0.7772, 0.914], ["Ge", 0.9152, 0.8339, 0.6388], ["O", 0.0637, 0.7074, 0.5658], ["O", 0.6546, 0.9796, 0.6699], ["Ge", 0.536, 0.4216, 0.5204], ["Ge", 0.3685, 0.7456, 0.7224], ["O", 0.89, 0.8603, 0.9815], ["O", 0.7705, 0.9436, 0.8078], ["O", 0.4019, 0.9566, 0.6679], ["Ge", 0.2574, 0.1145, 0.9111], ["O", 0.4497, 0.1524, 0.4526], ["Ge", 0.5693, 0.9945, 0.5613], ["O", 0.2007, 0.3891, 0.6752], ["O", 0.2671, 0.384, 0.5717], ["O", 0.689, 0.6514, 0.4368], ["Ge", 0.7955, 0.2345, 0.8692], ["Ge", 0.2886, 0.9433, 0.5906], ["O", 0.2334, 0.6036, 0.8117], ["Ge", 0.0118, 0.4142, 0.4914], ["O", 0.6337, 0.086, 0.4016], ["O", 0.7703, 0.8092, 0.625], ["O", 0.3122, 0.535, 0.8884], ["O", 0.5128, 0.3838, 0.5722], ["O", 0.9744, 0.6953, 0.6498], ["O", 0.4083, 0.3312, 0.6388], ["O", 0.4261, 0.9965, 0.5779], ["O", 0.0073, 0.9296, 0.7489], ["O", 0.9641, 0.8886, 0.5211], ["O", 0.1544, 0.9714, 0.6885], ["Ge", 0.8699, 0.9934, 0.8412], ["Ge", 0.5643, 0.3024, 0.7333], ["O", 0.161, 0.2328, 0.9017], ["O", 0.8217, 0.965, 0.887], ["Ge", 0.866, 0.2085, 0.4701], ["O", 0.8283, 0.8366, 0.4541], ["O", 0.0525, 0.418, 0.9442], ["O", 0.598, 0.7502, 0.0066], ["O", 0.6075, 0.5523, 0.5102], ["O", 0.764, 0.2229, 0.6648], ["O", 0.8018, 0.5296, 0.9575], ["O", 0.8906, 0.6385, 0.7263], ["O", 0.7656, 0.7065, 0.7925], ["O", 0.8332, 0.0668, 0.4868], ["O", 0.3796, 0.6127, 0.7478], ["Ge", 0.1351, 0.8746, 0.7261], ["Ge", 0.9533, 0.5362, 0.9452], ["Si", 0.0279, 0.7968, 0.8308], ["O", 0.5019, 0.343, 0.8645], ["O", 0.4321, 0.3717, 0.7173], ["Si", 0.8449, 0.6683, 0.8835], ["O", 0.5554, 0.0475, 0.515], ["O", 0.1542, 0.357, 0.4987], ["O", 0.1167, 0.7273, 0.7141], ["O", 0.1978, 0.9984, 0.8849], ["Ge", 0.3245, 0.6337, 0.927], ["O", 0.0391, 0.9656, 0.4484], ["Ge", 0.5295, 0.3772, 0.8171], ["O", 0.2965, 0.7965, 0.6058], ["O", 0.6839, 0.5914, 0.5991], ["O", 0.987, 0.2025, 0.4397], ["O", 0.6278, 0.8515, 0.5634]]}, "structure_after_r2scan": {"lattice_angstrom": [[11.361, 0.0, 0.0], [0.0, 11.361, 0.0], [0.0, 0.0, 35.343]], "sites_fractional": [["Ge", 0.028, 0.0976, 0.416], ["Ge", 0.2466, 0.2598, 0.3905], ["Ge", 0.0099, 0.5237, 0.4014], ["Ge", 0.2094, 0.7352, 0.3985], ["Ge", 0.4724, 0.0744, 0.4111], ["Ge", 0.7138, 0.2251, 0.3971], ["Ge", 0.4497, 0.4644, 0.4019], ["Ge", 0.748, 0.7777, 0.41], ["Ge", 0.1111, 0.3861, 0.3583], ["Ge", 0.3688, 0.1286, 0.3541], ["Ge", 0.0996, 0.8938, 0.366], ["Ge", 0.3667, 0.6299, 0.3637], ["Ge", 0.6107, 0.3776, 0.3625], ["Ge", 0.8811, 0.1312, 0.3639], ["Ge", 0.6238, 0.8861, 0.3634], ["Ge", 0.8672, 0.6421, 0.3655], ["Ge", 0.9968, 0.2513, 0.3203], ["Ge", 0.2409, 0.9878, 0.3215], ["Ge", 0.0005, 0.7545, 0.3224], ["Ge", 0.2507, 0.5026, 0.321], ["Ge", 0.5017, 0.2522, 0.3191], ["Ge", 0.756, 0.9998, 0.3228], ["Ge", 0.503, 0.7502, 0.3235], ["Ge", 0.7479, 0.5051, 0.3245], ["Ge", 0.125, 0.125, 0.2813], ["Ge", 0.375, 0.375, 0.2813], ["Ge", 0.125, 0.625, 0.2813], ["Ge", 0.375, 0.875, 0.2813], ["Ge", 0.625, 0.125, 0.2813], ["Ge", 0.875, 0.375, 0.2813], ["Ge", 0.625, 0.625, 0.2813], ["Ge", 0.875, 0.875, 0.2813], ["Ge", 0.0, 0.0, 0.2411], ["Ge", 0.25, 0.25, 0.2411], ["Ge", 0.0, 0.5, 0.2411], ["Ge", 0.25, 0.75, 0.2411], ["Ge", 0.5, 0.0, 0.2411], ["Ge", 0.75, 0.25, 0.2411], ["Ge", 0.5, 0.5, 0.2411], ["Ge", 0.75, 0.75, 0.2411], ["Ge", 0.125, 0.375, 0.2009], ["Ge", 0.375, 0.125, 0.2009], ["Ge", 0.125, 0.875, 0.2009], ["Ge", 0.375, 0.625, 0.2009], ["Ge", 0.625, 0.375, 0.2009], ["Ge", 0.875, 0.125, 0.2009], ["Ge", 0.625, 0.875, 0.2009], ["Ge", 0.875, 0.625, 0.2009], ["Ge", 0.0, 0.25, 0.1607], ["Ge", 0.25, 0.0, 0.1607], ["Ge", 0.0, 0.75, 0.1607], ["Ge", 0.25, 0.5, 0.1607], ["Ge", 0.5, 0.25, 0.1607], ["Ge", 0.75, 0.0, 0.1607], ["Ge", 0.5, 0.75, 0.1607], ["Ge", 0.75, 0.5, 0.1607], ["Ge", 0.125, 0.125, 0.1205], ["Ge", 0.375, 0.375, 0.1205], ["Ge", 0.125, 0.625, 0.1205], ["Ge", 0.375, 0.875, 0.1205], ["Ge", 0.625, 0.125, 0.1205], ["Ge", 0.875, 0.375, 0.1205], ["Ge", 0.625, 0.625, 0.1205], ["Ge", 0.875, 0.875, 0.1205], ["Ge", 0.0025, 0.9943, 0.079], ["Ge", 0.2551, 0.2472, 0.0797], ["Ge", 0.0067, 0.4958, 0.0817], ["Ge", 0.2459, 0.7529, 0.0805], ["Ge", 0.5058, 0.9971, 0.0783], ["Ge", 0.7453, 0.2474, 0.0784], ["Ge", 0.5018, 0.502, 0.0804], ["Ge", 0.7513, 0.7488, 0.083], ["Ge", 0.1271, 0.3698, 0.04], ["Ge", 0.3871, 0.13, 0.0383], ["Ge", 0.1314, 0.8754, 0.0361], ["Ge", 0.3656, 0.6202, 0.0434], ["Ge", 0.6194, 0.3791, 0.0376], ["Ge", 0.8626, 0.1055, 0.0399], ["Ge", 0.6387, 0.8669, 0.0384], ["Ge", 0.8759, 0.622, 0.0464], ["Ge", 0.9806, 0.2477, 0.0094], ["Ge", 0.2869, 0.9869, 0.9994], ["Ge", 0.9817, 0.7535, 0.0053], ["Ge", 0.2667, 0.4827, 0.0018], ["Ge", 0.4786, 0.2823, 0.9947], ["Ge", 0.7725, 0.955, 0.9925], ["Ge", 0.4475, 0.737, 0.9924], ["Ge", 0.7822, 0.4776, 0.0055], ["Ge", 0.6723, 0.7583, 0.5804], ["O", 0.8071, 0.7524, 0.9141], ["Ge", 0.0184, 0.8675, 0.5596], ["Ge", 0.2297, 0.5061, 0.7711], ["O", 0.5696, 0.8246, 0.8029], ["Ge", 0.5117, 0.8096, 0.8484], ["O", 0.3509, 0.4428, 0.5023], ["O", 0.6928, 0.3745, 0.5861], ["O", 0.9537, 0.9207, 0.6014], ["Ge", 0.7613, 0.3672, 0.6837], ["Si", 0.7316, 0.5005, 0.6046], ["Ge", 0.3259, 0.5699, 0.8446], ["Ge", 0.537, 0.2343, 0.902], ["O", 0.9575, 0.57, 0.8986], ["Ge", 0.8265, 0.9517, 0.7219], ["O", 0.762, 0.6009, 0.8618], ["O", 0.7438, 0.4786, 0.6499], ["O", 0.4392, 0.6746, 0.853], ["O", 0.9496, 0.7458, 0.8553], ["O", 0.2965, 0.6778, 0.6791], ["O", 0.7084, 0.8688, 0.7403], ["O", 0.9059, 0.295, 0.9027], ["O", 0.4854, 0.7911, 0.6399], ["O", 0.0217, 0.6617, 0.9675], ["Ge", 0.3809, 0.1037, 0.4938], ["Ge", 0.7623, 0.4995, 0.8252], ["O", 0.4739, 0.7611, 0.4826], ["O", 0.3093, 0.9672, 0.4883], ["Ge", 0.0365, 0.4607, 0.7013], ["O", 0.2632, 0.7714, 0.4442], ["O", 0.3854, 0.4513, 0.8195], ["O", 0.619, 0.5067, 0.8078], ["O", 0.7037, 0.9419, 0.947], ["O", 0.4607, 0.8177, 0.7197], ["O", 0.5292, 0.2913, 0.7845], ["O", 0.3646, 0.3796, 0.9806], ["O", 0.3406, 0.3619, 0.4157], ["O", 0.7801, 0.7281, 0.5458], ["O", 0.3947, 0.8825, 0.985], ["Ge", 0.2344, 0.0653, 0.6701], ["O", 0.0806, 0.4986, 0.7472], ["Ge", 0.2474, 0.3502, 0.5243], ["O", 0.8627, 0.3453, 0.0007], ["Si", 0.7005, 0.8454, 0.7858], ["O", 0.2317, 0.5827, 0.9654], ["O", 0.6626, 0.3928, 0.7217], ["O", 0.5522, 0.2582, 0.951], ["Ge", 0.2604, 0.8725, 0.8748], ["O", 0.4075, 0.1508, 0.896], ["Ge", 0.4842, 0.896, 0.6776], ["Ge", 0.972, 0.6564, 0.6847], ["Ge", 0.8984, 0.6579, 0.7728], ["O", 0.953, 0.4578, 0.4425], ["Ge", 0.3015, 0.3413, 0.684], ["O", 0.0, 0.9408, 0.8238], ["O", 0.1531, 0.9394, 0.5551], ["O", 0.91, 0.3668, 0.6982], ["O", 0.8619, 0.9368, 0.6743], ["O", 0.877, 0.5184, 0.7929], ["O", 0.8777, 0.3237, 0.5063], ["O", 0.1786, 0.1423, 0.4169], ["O", 0.6167, 0.8422, 0.883], ["O", 0.2806, 0.1928, 0.6919], ["O", 0.7321, 0.278, 0.444], ["O", 0.2645, 0.0824, 0.9602], ["Ge", 0.3502, 0.439, 0.5993], ["Ge", 0.3493, 0.7162, 0.6344], ["Ge", 0.5856, 0.2903, 0.5646], ["O", 0.452, 0.669, 0.9472], ["Ge", 0.0373, 0.2795, 0.9277], ["Si", 0.7343, 0.8743, 0.9074], ["O", 0.8801, 0.1479, 0.8397], ["O", 0.5311, 0.1785, 0.7157], ["O", 0.2962, 0.2028, 0.5204], ["O", 0.3981, 0.9099, 0.8564], ["Ge", 0.6548, 0.1227, 0.6929], ["O", 0.9431, 0.5657, 0.5103], ["O", 0.5827, 0.3098, 0.5139], ["O", 0.5045, 0.5006, 0.4508], ["O", 0.1239, 0.6165, 0.4167], ["Ge", 0.3751, 0.8592, 0.4601], ["O", 0.6764, 0.1746, 0.8898], ["Ge", 0.8948, 0.948, 0.4754], ["O", 0.0173, 0.1815, 0.9653], ["O", 0.028, 0.7312, 0.7864], ["O", 0.177, 0.8049, 0.8396], ["O", 0.3603, 0.5905, 0.6056], ["O", 0.7606, 0.3538, 0.8404], ["O", 0.7707, 0.0947, 0.7245], ["Ge", 0.9002, 0.631, 0.5523], ["Ge", 0.5627, 0.6447, 0.4692], ["O", 0.1942, 0.0653, 0.6223], ["O", 0.5926, 0.143, 0.58], ["O", 0.8605, 0.5269, 0.5861], ["O", 0.4594, 0.9235, 0.4239], ["O", 0.2237, 0.8558, 0.7413], ["O", 0.2548, 0.7788, 0.9142], ["Ge", 0.8643, 0.8494, 0.6345], ["O", 0.0231, 0.7142, 0.5655], ["O", 0.6031, 0.9919, 0.6717], ["Ge", 0.5029, 0.4362, 0.5015], ["Ge", 0.3218, 0.7454, 0.7241], ["O", 0.8981, 0.8682, 0.9846], ["O", 0.7557, 0.9618, 0.8058], ["O", 0.349, 0.9642, 0.6695], ["Ge", 0.2642, 0.1218, 0.9125], ["O", 0.4243, 0.161, 0.4501], ["Ge", 0.5264, 0.0103, 0.5605], ["O", 0.1625, 0.4055, 0.6779], ["O", 0.2282, 0.3955, 0.5716], ["O", 0.6614, 0.6654, 0.4331], ["Ge", 0.8038, 0.2407, 0.8701], ["Ge", 0.2506, 0.9527, 0.5934], ["O", 0.1975, 0.5741, 0.8176], ["Ge", 0.9789, 0.4309, 0.4904], ["O", 0.6256, 0.0956, 0.405], ["O", 0.7216, 0.8466, 0.6171], ["O", 0.2962, 0.5359, 0.892], ["O", 0.4631, 0.3866, 0.5693], ["O", 0.8934, 0.7008, 0.6442], ["O", 0.3727, 0.3597, 0.6405], ["O", 0.3869, 0.0085, 0.5802], ["O", 0.9596, 0.9245, 0.7453], ["O", 0.9396, 0.8903, 0.5181], ["O", 0.1115, 0.0225, 0.6955], ["Ge", 0.8653, 0.9967, 0.8382], ["Ge", 0.5319, 0.3194, 0.7358], ["O", 0.1688, 0.242, 0.9048], ["O", 0.822, 0.9599, 0.8838], ["Ge", 0.8455, 0.2189, 0.4715], ["O", 0.8059, 0.8463, 0.4511], ["O", 0.0534, 0.417, 0.9506], ["O", 0.5949, 0.7501, 0.0068], ["O", 0.5839, 0.5664, 0.5121], ["O", 0.7146, 0.2324, 0.6632], ["O", 0.8084, 0.5273, 0.9586], ["O", 0.8741, 0.6688, 0.7242], ["O", 0.7795, 0.7305, 0.7946], ["O", 0.8121, 0.0753, 0.4864], ["O", 0.3223, 0.6303, 0.7555], ["Ge", 0.0896, 0.8912, 0.7198], ["Ge", 0.9588, 0.5385, 0.9462], ["Si", 0.0412, 0.8038, 0.8262], ["O", 0.5278, 0.3533, 0.8705], ["O", 0.4018, 0.3893, 0.7189], ["Si", 0.8682, 0.6686, 0.8827], ["O", 0.5148, 0.0579, 0.5137], ["O", 0.1198, 0.3762, 0.4992], ["O", 0.0736, 0.7718, 0.6893], ["O", 0.1989, 0.0072, 0.8871], ["Ge", 0.3121, 0.6406, 0.9275], ["O", 0.0176, 0.9749, 0.447], ["Ge", 0.5259, 0.3922, 0.8222], ["O", 0.2509, 0.808, 0.6104], ["O", 0.6418, 0.6126, 0.5968], ["O", 0.9739, 0.2151, 0.4446], ["O", 0.5773, 0.8633, 0.559]]}, "definitions": "The barrier for holes is the channel's valence edge less the insulator's, and that for electrons is the insulator's conduction edge less the channel's. By our own rule, the glass's valence edge passes over one filled level for every 20 anions, which in oxides usually puts it 0.2 to 0.7 eV under the highest, and with nitrogen can put it further. Its conduction edge passes over up to as many empty levels that are spread over fewer than ten atoms.", "run_times": ["r²SCAN and HSE06 on the channel's crystal in our DFT code (8 atoms): 44 s on 16 vCPUs (Intel Xeon).", "melt, quench and vibrations of the glass with PET-MAD, 6 runs (114 atoms): 1,705 to 5,040 s each on 4 vCPUs (AMD EPYC, Intel Xeon).", "r²SCAN relaxation of the glass in our DFT code, 6 runs (114 atoms): 172 to 354 s each on 16 vCPUs (AMD EPYC, Intel Xeon).", "levels of the glass in our DFT code, once with HSE06 and twice with dielectric-dependent PBE0, 6 runs (114 atoms): 438 to 730 s each on 16 vCPUs (AMD EPYC, Intel Xeon).", "melt and quench of the insulator on the channel with PET-MAD, 10 runs (245 atoms): 631 to 1,643 s each on 16 vCPUs (AMD EPYC, Intel Xeon).", "r²SCAN relaxation of the stack in our DFT code, 10 runs (245 atoms): 333 to 1,395 s each on 16 vCPUs (AMD EPYC, Intel Xeon)."]}